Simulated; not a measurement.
{"formula": "La2Au2Al3", "space_group": "C2/m", "property": "plasma frequency and Fermi velocity", "method": {"name": "r²SCAN", "program": "The DFT code and BoltzTraP2 26.3.1", "known_error": "In our tests on 28 metals, its plasma frequencies missed the measured ones by 13% in the median and were mostly too high, most of all in the magnets Fe and FeSn, at 1.7 and 2.6 times the measured."}, "notes": ["BoltzTraP2 interpolated the bands from 2871 irreducible k-points. The sums over the Fermi surface are at 300 K, without spin–orbit coupling. The plasma frequency is Drude's, unscreened. All electrons are taken to have one mean free path λ, which isn't calculated. Correlations that make electrons heavier are left out."], "values": {"plasma_frequency_eV": 3.49, "rms_fermi_velocity_1e5_m_per_s": 4.17, "resistivity_times_mean_free_path_1e-16_ohm_m2": 18.2, "lowest_plasma_frequency_eV": 3.2, "highest_plasma_frequency_eV": 3.99, "resistivity_times_mean_free_path_along_best_axis_1e-16_ohm_m2": 14.3, "resistivity_times_mean_free_path_along_worst_axis_1e-16_ohm_m2": 22.6}, "structure": {"cell": {"a": 10.97, "b": 4.503, "c": 6.926, "beta": 114.82}, "sites": [["La", "4i", 0.3474, 0, 0.2136], ["Au", "4i", 0.3528, 0, 0.7416], ["Al", "2a", 0, 0, 0], ["Al", "4i", 0.1016, 0, 0.427]], "relaxed_in": "r²SCAN", "starting_structure": "a calculated one from the Alexandria database"}, "ground_state": {"method": "r²SCAN", "program": "dft", "energy_above_hull_meV_per_atom": 95, "magnetic_order": "none"}, "notes_on_the_results": {"notes": ["The plasma frequency is 3.99 eV at 9° from a, 3.22 at 9° from the normal to the ab plane and 3.20 along b, with a root mean square of 3.49. On their own k-mesh, these sums have 0.59 states per eV and atom at the Fermi level.", "The resistivity times λ is 14.3 × 10⁻¹⁶ Ω m² at 13° from a, 19.7 at 13° from the normal to the ab plane and 22.6 along b, with a harmonic mean of 18.2."]}, "run_times": {"this_property": ["r²SCAN single point with band energies, 8 runs (7 atoms, 288 k-points): from 7 s (bands at 138 k-points) to 19 s (bands at 1,435 k-points) on 16 vCPUs (AMD EPYC), summing to 97 s.", "BoltzTraP2, band interpolation and Boltzmann transport, 4 runs (7 atoms, 6 bands): from 4 s (138 irreducible k-points) to 38 s (2,871 irreducible k-points) on 4 vCPUs (Intel Xeon), summing to 56 s.", "Together these used 30 vCPU-minutes."]}}